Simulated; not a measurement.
{"material": "amorphous SiO₂/largely crystalline HfO₂ with an oxide layer of 75% Ti and 25% Ho", "family": "dipole layers between amorphous silica and largely crystalline hafnia", "design": {"dopant": "Ho", "codopant": "Ti", "share": 75}, "added_cations_1e14_per_cm2": {"Ho": 1.81, "Ti": 5.44}, "method": "Learned potentials made this structure. NEP89 quenched the two films, and PET-MAD relaxed them, and then, with every mass set to 25 u, melted the middle of the stack at 5000 K, held it at 3200 K for 4.5 ps, cooled it to 1400 K in 9 ps and then to 100 K, and relaxed it. r²SCAN in our DFT code at 500 eV (PAW, Γ point, dipole correction) then relaxed it for up to 12 steps, towards 0.12 eV/Å. Atoms tagged 0 stayed where the potentials put them, and those tagged 2 moved as one body. The undoped stacks' and crystalline oxides' values were calculated beforehand in our DFT code, with the same PAW files. A threshold shift is the vacuum step of a blank, which is the same stack with a layer of HfO₂, less this stack's. The learned potential is poor for open 4f shells, so it melted Y in place of Ho, and only the DFT relaxation tells the two apart. There Ho is trivalent, with its 4f electrons held in the core, so their levels are left out of the gap.", "check_against_measurements": "This method missed its check: for six elements, differences between mean shifts were 0.32 V off, where 0.25 was allowed and predicting no change gives 0.44. That supports a large change's direction, and not its size. The other quantities are unchecked. No measured shift was compared for Ho. Measured with Ti alone, in other stacks: about +0.25 V for 1 nm of its oxide (Maeng et al., Applied Physics Letters 96, 082905, 2010).", "limits": "There is no silicon channel, gate metal or fixed charge, and the layer was put at the interface by hand. The potentials have no explicit long-range electrostatics. PET-MAD's energies favour large dipoles more than r²SCAN's do, so it probably exaggerates differences between layers. The slab's free faces can set its gap. The melt's height is fixed by an assumed volume for each oxide, which the added thickness mostly repeats.", "note": "This is one small glass. Its step scatters from glass to glass by 0.6 to 1.2 V, depending on the layer, so only the mean of many is a prediction. A state's shares are as our DFT code divides it among the atoms, and another division would give other shares.", "caution": "Some of these results are doubtful; see the notes after them.", "zero_of_the_shifts": "The blank only adds HfO₂ to HfO₂, which should shift nothing, yet its vacuum step lies 0.26 ± 0.05 V from that of the stack with no layer, for an unknown cause. So the zero of these shifts is unsure by about that much, and those from the blank were mostly more negative than the measured ones. This layer's mean shift is negative from the blank and positive from the stack with no layer, so the calculation doesn't show which way it moves a threshold.", "threshold_shift_of_all_cells_V": {"mean": -0.212, "standard_error": 0.063, "cells": 127, "mean_from_the_stack_with_no_layer": 0.057}, "r2SCAN": {"vacuum_step_hafnia_less_silica_eV": -1.297, "slab_gap_eV": 3.23, "highest_filled_state_shares": {"Si": 0.0, "O": 0.93, "Hf": 0.06, "Ti": 0.01, "Ho": 0.0}, "lowest_empty_state_shares": {"Si": 0.0, "O": 0.19, "Hf": 0.04, "Ti": 0.77, "Ho": 0.0}, "threshold_shift_V": -0.487, "largest_force_left_eV_per_angstrom": 0.441, "dopants": {"Ho": {"effective_coordination_number": 6.29, "oxygen_bond_angstrom": 2.285, "share_of_its_oxygens_on_Si": 0.5, "share_of_its_oxygens_on_Hf": 0.5}, "Ti": {"effective_coordination_number": 4.47, "oxygen_bond_angstrom": 1.875, "share_of_its_oxygens_on_Si": 0.28, "share_of_its_oxygens_on_Hf": 0.6}}, "Si_O_Si_bridges": 41, "oxygens_on_one_Si": 14, "O_O_bonds": 0}, "structure_from_the_learned_potentials": {"cell_angstrom": [10.5, 10.5, 29.0], "elements": "Si Si Si O O Si O Si O O O O O Si O Si O Si O O O Si O O Si O O O O O Si Si Si O Si Si O Si O O O O Si O Si O O O O O Si Si O O O Si Si O O O Si O O Si O O O O O O O O O O Hf O Hf Hf Hf O O Hf O O O O O O Hf Hf O Hf Hf O O Hf Hf O O Hf Hf Hf O O O Hf O Hf O Hf Hf O O O O O Hf O O Hf O O O O O O O O O O Hf O O O O O Hf O O Hf O O O Hf O O O Ti Ho Ti O O Ti O O Ti O O Ti O O Ti O O O Ho O", "tags": "01111111100001010101110111110010001100111110011111000000000100001001011121112222112112211221212212122121211122121112112211112121121122212122222111111111111111111111111", "positions_angstrom": [[6.223, 4.49, 6.501], [6.386, 4.517, 9.583], [8.369, 2.403, 10.644], [4.174, 4.264, 16.3], [1.915, 1.933, 14.564], [1.25, 5.679, 10.809], [0.895, 4.96, 9.407], [7.363, 9.948, 14.413], [0.177, 5.215, 11.917], [4.187, 0.811, 5.85], [7.568, 8.087, 5.952], [6.368, 3.982, 8.029], [7.666, 4.291, 5.753], [10.047, 7.919, 15.67], [9.73, 7.758, 7.433], [2.982, 0.668, 11.261], [4.166, 2.169, 8.044], [5.635, 1.847, 15.017], [9.373, 4.705, 7.687], [6.92, 2.862, 15.231], [3.256, 0.508, 12.881], [9.981, 9.514, 12.98], [4.89, 8.663, 6.305], [2.723, 6.09, 18.294], [2.021, 0.429, 13.982], [7.004, 6.02, 9.924], [2.729, 5.231, 11.323], [6.639, 9.002, 10.473], [3.679, 10.112, 8.144], [10.27, 10.38, 7.161], [7.237, 10.192, 9.455], [9.988, 9.17, 8.174], [6.169, 7.696, 6.761], [6.127, 0.39, 8.326], [6.22, 7.488, 9.952], [4.34, 5.605, 11.318], [9.416, 6.224, 5.403], [9.2, 7.764, 5.898], [9.547, 3.039, 9.74], [4.672, 5.076, 12.816], [6.294, 5.686, 15.093], [4.868, 1.352, 16.387], [1.087, 8.818, 10.438], [8.571, 9.499, 8.852], [10.389, 3.931, 8.7], [4.845, 7.086, 10.795], [7.831, 0.924, 10.329], [7.13, 3.417, 10.473], [1.406, 7.257, 10.621], [6.741, 8.468, 14.304], [9.216, 4.729, 6.057], [3.746, 9.859, 6.524], [6.428, 7.874, 8.384], [5.076, 3.48, 5.895], [2.205, 9.547, 5.983], [0.645, 10.102, 5.827], [0.906, 2.618, 6.158], [0.977, 9.071, 8.795], [0.717, 1.18, 5.355], [4.874, 4.574, 10.174], [3.995, 2.358, 6.424], [5.842, 6.102, 6.462], [2.51, 2.918, 6.032], [4.596, 0.791, 8.807], [4.391, 0.77, 10.405], [0.59, 2.769, 7.778], [10.373, 3.712, 5.481], [8.976, 2.522, 12.141], [10.183, 8.895, 5.132], [10.263, 9.073, 11.406], [0.626, 0.114, 13.24], [2.359, 4.662, 14.401], [9.832, 4.72, 22.046], [4.793, 9.128, 16.055], [4.606, 5.132, 18.061], [7.98, 6.088, 20.213], [1.083, 0.584, 22.339], [6.332, 8.493, 23.435], [2.828, 3.246, 23.438], [6.332, 9.967, 22.046], [4.626, 6.201, 20.06], [9.923, 1.836, 19.673], [6.332, 1.994, 21.853], [9.852, 5.654, 18.537], [4.62, 8.764, 19.58], [4.58, 1.95, 23.811], [1.082, 1.955, 23.811], [4.613, 1.262, 20.124], [6.496, 2.054, 19.743], [9.832, 3.248, 23.438], [2.833, 9.97, 22.052], [9.814, 7.265, 19.78], [6.329, 3.245, 23.437], [0.101, 9.062, 16.678], [1.082, 7.203, 23.811], [9.835, 8.497, 23.44], [3.074, 8.13, 15.835], [2.832, 1.997, 21.852], [3.164, 3.576, 18.65], [4.582, 0.583, 22.337], [4.58, 5.831, 22.331], [4.758, 10.097, 17.798], [6.335, 7.243, 21.849], [8.465, 3.217, 19.31], [8.078, 1.95, 23.809], [1.071, 10.114, 18.106], [8.299, 8.534, 19.342], [2.631, 1.95, 19.709], [8.083, 7.2, 23.804], [1.081, 5.836, 22.335], [6.358, 7.518, 19.641], [1.078, 4.397, 23.864], [6.571, 0.614, 18.276], [0.942, 3.291, 20.081], [0.822, 6.811, 15.732], [4.58, 4.391, 23.859], [1.224, 4.745, 18.759], [7.847, 4.859, 13.14], [9.838, 1.999, 21.854], [2.833, 8.495, 23.438], [2.768, 8.728, 17.796], [8.226, 4.557, 16.81], [0.901, 8.548, 19.478], [8.107, 0.923, 20.328], [8.08, 4.392, 23.86], [1.15, 4.145, 16.796], [9.834, 9.969, 22.051], [3.024, 0.66, 18.108], [8.597, 7.344, 16.107], [6.331, 4.717, 22.046], [2.862, 7.585, 19.629], [1.116, 0.591, 20.238], [4.583, 7.198, 23.804], [2.831, 7.246, 21.851], [9.842, 7.249, 21.852], [0.939, 1.758, 18.058], [8.081, 5.832, 22.333], [1.166, 6.158, 20.277], [2.829, 4.719, 22.049], [8.082, 0.581, 22.338], [4.584, 9.64, 23.863], [8.08, 9.641, 23.863], [1.084, 9.645, 23.868], [6.475, 7.565, 16.04], [9.8, 4.231, 14.577], [6.058, 3.796, 18.817], [9.548, 0.221, 18.375], [0.85, 5.007, 15.288], [3.022, 3.196, 12.849], [9.381, 4.186, 12.754], [4.569, 2.706, 14.19], [8.525, 10.155, 13.281], [7.945, 4.828, 18.527], [6.507, 6.172, 18.094], [2.319, 9.826, 15.106], [7.677, 4.445, 15.052], [2.282, 9.775, 10.864], [6.266, 0.606, 14.193], [4.349, 5.452, 14.759], [2.246, 2.074, 11.152], [3.528, 6.972, 14.282], [7.971, 9.935, 17.871], [7.887, 10.044, 16.012], [10.116, 8.311, 14.071], [6.442, 8.66, 17.83], [2.863, 2.486, 16.478], [4.543, 6.678, 16.526]]}, "structure_after_r2SCAN": {"cell_angstrom": [10.5, 10.5, 29.0], "elements": "Si Si Si O O Si O Si O O O O O Si O Si O Si O O O Si O O Si O O O O O Si Si Si O Si Si O Si O O O O Si O Si O O O O O Si Si O O O Si Si O O O Si O O Si O O O O O O O O O O Hf O Hf Hf Hf O O Hf O O O O O O Hf Hf O Hf Hf O O Hf Hf O O Hf Hf Hf O O O Hf O Hf O Hf Hf O O O O O Hf O O Hf O O O O O O O O O O Hf O O O O O Hf O O Hf O O O Hf O O O Ti Ho Ti O O Ti O O Ti O O Ti O O Ti O O O Ho O", "tags": "01111111100001010101110111110010001100111110011111000000000100001001011121112222112112211221212212122121211122121112112211112121121122212122222111111111111111111111111", "positions_angstrom": [[6.223, 4.49, 6.501], [6.442, 4.573, 9.556], [8.376, 2.46, 10.678], [4.446, 4.786, 16.019], [2.091, 2.341, 14.34], [1.325, 5.731, 10.695], [0.927, 5.012, 9.309], [7.488, 10.299, 14.106], [0.415, 5.118, 11.857], [4.187, 0.811, 5.85], [7.568, 8.087, 5.952], [6.368, 3.982, 8.029], [7.666, 4.291, 5.753], [10.176, 8.167, 15.503], [9.73, 7.758, 7.433], [3.125, 0.614, 11.375], [4.166, 2.169, 8.044], [5.91, 2.307, 14.795], [9.373, 4.705, 7.687], [7.134, 3.39, 14.904], [3.289, 0.324, 13.013], [10.1, 9.844, 12.848], [4.89, 8.663, 6.305], [3.15, 6.538, 18.068], [2.026, 0.777, 13.984], [7.059, 6.071, 9.946], [2.828, 5.34, 11.153], [6.708, 9.055, 10.476], [3.679, 10.112, 8.144], [10.27, 10.38, 7.161], [7.262, 10.244, 9.444], [9.988, 9.17, 8.174], [6.169, 7.696, 6.761], [6.127, 0.39, 8.326], [6.298, 7.557, 9.94], [4.411, 5.757, 11.159], [9.416, 6.224, 5.403], [9.2, 7.764, 5.898], [9.598, 3.119, 9.827], [4.814, 5.326, 12.661], [6.475, 6.137, 14.819], [5.277, 1.93, 16.259], [1.185, 8.894, 10.41], [8.571, 9.499, 8.852], [10.389, 3.931, 8.7], [4.854, 7.228, 10.653], [7.868, 0.998, 10.269], [7.147, 3.476, 10.472], [1.35, 7.313, 10.632], [6.768, 8.863, 14.008], [9.216, 4.729, 6.057], [3.746, 9.859, 6.524], [6.428, 7.874, 8.384], [5.076, 3.48, 5.895], [2.205, 9.547, 5.983], [0.645, 10.102, 5.827], [0.906, 2.618, 6.158], [0.977, 9.071, 8.795], [0.717, 1.18, 5.355], [4.917, 4.656, 10.086], [3.995, 2.358, 6.424], [5.842, 6.102, 6.462], [2.51, 2.918, 6.032], [4.596, 0.791, 8.807], [4.473, 0.78, 10.423], [0.59, 2.769, 7.778], [10.373, 3.712, 5.481], [8.931, 2.573, 12.188], [10.183, 8.895, 5.132], [10.417, 9.333, 11.334], [0.644, 0.513, 13.214], [2.589, 5.056, 14.161], [10.283, 5.317, 21.716], [5.062, 9.805, 15.829], [4.986, 5.618, 17.789], [8.392, 6.656, 19.879], [1.534, 1.182, 22.009], [6.783, 9.09, 23.106], [3.279, 3.844, 23.108], [6.783, 10.564, 21.716], [5.066, 6.746, 19.756], [10.372, 2.36, 19.338], [6.782, 2.592, 21.523], [10.256, 6.204, 18.212], [4.979, 9.29, 19.239], [5.031, 2.547, 23.481], [1.532, 2.552, 23.481], [5.104, 1.742, 19.721], [7.002, 2.577, 19.405], [10.282, 3.846, 23.108], [3.284, 10.567, 21.722], [10.247, 7.85, 19.426], [6.779, 3.842, 23.107], [-0.082, 9.196, 16.742], [1.533, 7.8, 23.481], [10.286, 9.094, 23.11], [3.475, 8.727, 15.592], [3.283, 2.594, 21.522], [3.6, 4.039, 18.334], [5.032, 1.18, 22.007], [5.03, 6.428, 22.001], [5.303, 10.733, 17.618], [6.786, 7.84, 21.519], [8.892, 3.754, 19.043], [8.528, 2.547, 23.479], [1.455, 10.59, 17.652], [8.689, 9.097, 19.044], [3.072, 2.417, 19.373], [8.533, 7.797, 23.474], [1.532, 6.433, 22.005], [6.737, 8.044, 19.328], [1.528, 4.994, 23.534], [7.153, 1.125, 17.944], [1.374, 3.801, 19.729], [0.975, 7.141, 15.544], [5.031, 4.988, 23.529], [1.615, 5.278, 18.464], [8.164, 5.216, 12.932], [10.288, 2.596, 21.524], [3.283, 9.092, 23.108], [2.953, 9.053, 17.466], [8.524, 4.935, 16.583], [1.292, 9.156, 19.218], [8.595, 1.456, 20.009], [8.531, 4.99, 23.53], [1.528, 4.576, 16.553], [10.285, 10.567, 21.721], [3.422, 1.021, 17.854], [8.74, 7.458, 15.664], [6.782, 5.314, 21.716], [3.227, 8.119, 19.317], [1.515, 1.162, 19.937], [5.034, 7.795, 23.474], [3.281, 7.844, 21.521], [10.293, 7.846, 21.522], [1.435, 2.234, 17.691], [8.531, 6.429, 22.003], [1.563, 6.734, 19.95], [3.279, 5.316, 21.719], [8.532, 1.178, 22.008], [5.035, 10.237, 23.533], [8.531, 10.239, 23.533], [1.535, 10.242, 23.538], [6.739, 8.008, 15.791], [10.026, 4.462, 14.473], [6.485, 4.34, 18.572], [9.975, 0.827, 17.95], [1.073, 5.367, 15.048], [3.141, 3.482, 12.693], [9.564, 4.222, 12.7], [4.663, 2.945, 14.018], [8.607, 10.399, 12.943], [8.325, 5.351, 18.276], [6.869, 6.69, 17.775], [2.154, 10.403, 15.366], [7.911, 4.988, 14.854], [2.47, 9.735, 10.833], [6.499, 1.058, 13.96], [4.52, 5.919, 14.484], [2.386, 2.02, 11.32], [3.682, 7.435, 14.055], [8.522, 10.311, 17.483], [8.16, 10.326, 15.624], [10.316, 8.702, 13.97], [6.825, 9.17, 17.53], [3.2, 2.949, 16.206], [4.835, 7.262, 16.298]]}, "notes_on_the_results": {"known_limit": "Where our DFT code holds a lanthanide's 4f shell in the core, it uses pslibrary's PAW files with an added f projector. That projector was set by agreement with VASP, so a repeat in VASP isn't wholly independent. "}, "run_times": ["melt and quench of 2 cells with the learned potential PET-MAD, 64 runs (167 atoms): 1,998 to 6,622 s each on 4 vCPUs (AMD EPYC, Intel Xeon).", "r²SCAN relaxation in our DFT code, 128 runs (167 atoms): 124 to 1,223 s each on 16 vCPUs (AMD EPYC, Intel Xeon).", "HSE06 single point in our DFT code, 4 runs (167 atoms): 518 to 1,206 s each on 16 vCPUs (AMD EPYC, Intel Xeon)."]}